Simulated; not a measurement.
{"formula": "MgPtF6", "space_group": "R-3", "property": "effective masses", "method": {"name": "r²SCAN without spin–orbit coupling or phonons, as the bare bands' conductivity masses, averaged over each edge's carriers at 300 K", "program": "The DFT code and BoltzTraP2 26.3.1"}, "notes": ["A carrier's mass is the harmonic mean over directions.", "The distance to the next band is the least at one k-point, among the states within 0.1 eV of the edge.", "Spin–orbit coupling on its heavy atoms can change the masses markedly.", "Coordinates of k are in the reciprocal axes of the conventional cell.", "The remaining notes are on the crystal's structure and ground state.", "In our tests on compounds of Rh, Ir, Pd, Pt or Au with oxygen or a halogen, the gap in r²SCAN was typically 30 to 50% narrower than HSE06's, which may itself be too wide.", "With spin–orbit coupling a gap in r²SCAN is usually too narrow, so it needn't be nearer the real one than the gap without."], "caution": "Some of these results are doubtful; see the notes after them.", "structure": {"cell": {"a": 4.985, "c": 13.666}, "sites": [["Mg", "3a", 0, 0, 0], ["Pt", "3b", 0, 0, 0.5], ["F", "18f", 0.0056, 0.3627, 0.2494]], "relaxed_in": "r²SCAN", "starting_structure": "a calculated one, made by putting other elements into a structure from the Materials Project or the Crystallography Open Database and relaxing it with the learned potential PET-OMat"}, "values": {"electron_mass_mₑ": 5.6, "electron_masses_by_direction_mₑ": {"in the ab plane": 7.8, "along c": 3.6}, "electron_density_of_states_mass_mₑ": 11, "effective_density_of_conduction_states_at_300_K_per_cm3": 9.4e+20, "conduction_bottom_at": "zone-boundary point k = (0, 0.5, 1)", "distance_to_the_next_conduction_band_eV": 0.12, "hole_mass_mₑ": 5.3, "hole_masses_by_direction_mₑ": {"in the ab plane": 6.3, "along c": 4.0}, "hole_density_of_states_mass_mₑ": 12, "effective_density_of_valence_states_at_300_K_per_cm3": 9.8e+20, "valence_top_at": "zone-boundary point k = (0, 0.5, 1)", "distance_to_the_next_valence_band_eV": 0.07}, "ground_state": {"method": "r²SCAN", "program": "dft", "energy_above_hull_meV_per_atom": 0, "magnetic_order": "none"}, "notes_on_the_results": {"on_the_method": {"known_error": "We have no test on bands as narrow as its electrons' and holes', whose masses depend strongly on the functional, and whose real carriers often hop as small polarons."}}, "run_times": {"this_property": ["r²SCAN single point with band energies, 3 runs (8 atoms, 98 k-points): from 5 s (bands at 18 k-points) to 12 s (bands at 280 k-points) on 4 vCPUs (AMD EPYC), summing to 27 s.", "r²SCAN single point with band energies, 2 runs (8 atoms, 98 k-points, bands at 320 k-points): 6 to 8 s each on 16 vCPUs (AMD EPYC).", "BoltzTraP2, band interpolation and Boltzmann transport (8 atoms, 5 bands, 388 irreducible k-points): 11 s on 4 vCPUs (AMD EPYC).", "Together these used 6.3 vCPU-minutes."]}}